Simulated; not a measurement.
{"formula": "Y3Ga3V2O12", "space_group": "C2/c", "property": "relaxed structure and formation energy", "method": {"name": "r²SCAN+U (U = 1 eV on V)", "program": "dft", "known_error": "On oxides and halides with a U in our tests, it missed measured formation enthalpies by 0.03 eV per atom and volumes by 1% on average. Its competing phases and elements may have used any of our builds. Put on one zero, their energies agreed within 0.13 meV per atom in nine of ten, but about one magnetic run in fifty ended in another state."}, "notes": ["A learned potential took the relaxation's first steps, and DFT finished it. No distortion of lower symmetry was looked for, except any that an order of spins or orbitals brings, so the crystal may be unstable against one.", "The hull is built from a list of measured and predicted phases of these elements, in the same method. Most of those were relaxed by a learned potential and then loosely by DFT, which in a few left the potential's cell as it was.", "The energies of the metals with a U, and of O₂, F₂ and Cl₂, each have a shift that is fitted to measured formation enthalpies.", "A label such as Y1 counts that element's sites, in the structure's order.", "Our list of phases has no other structure of this formula, so none was compared.", "In our tests on oxides, the gap in r²SCAN with a U missed measured ones by 0.5 eV on average, and was about as often too wide as too narrow.", "r²SCAN+U can choose the wrong magnetic order, or give one to a crystal that really has none.", "With a U, an order of the d orbitals can distort a crystal far more than it really does."], "caution": "Some of these results are doubtful; see the notes after them.", "structure": {"cell": {"a": 12.356, "b": 17.44, "c": 10.686, "beta": 125.32}, "sites": [["Y", "4e", 0, 0.1246, 0.25], ["Y", "4e", 0, 0.6249, 0.25], ["Y", "8f", 0.0631, 0.1877, 0.6255], ["Y", "8f", 0.1881, 0.4377, 0.3754], ["Ga", "8f", 0.0615, 0.3126, 0.1239], ["Ga", "8f", 0.1881, 0.0631, 0.8757], ["Ga", "8f", 0.2493, 0.1245, 0.2501], ["V", "4a", 0, 0, 0], ["V", "4b", 0, 0.5, 0], ["V", "4c", 0.25, 0.25, 0], ["V", "4d", 0.25, 0.25, 0.5], ["O", "8f", 0.0056, 0.4108, 0.1236], ["O", "8f", 0.0576, 0.2356, 0.4158], ["O", "8f", 0.0744, 0.1037, 0.0935], ["O", "8f", 0.0806, 0.2926, 0.9688], ["O", "8f", 0.108, 0.0132, 0.4158], ["O", "8f", 0.1308, 0.4522, 0.7057], ["O", "8f", 0.1315, 0.1612, 0.877], ["O", "8f", 0.1382, 0.4575, 0.9686], ["O", "8f", 0.1493, 0.0632, 0.6815], ["O", "8f", 0.176, 0.2979, 0.7942], ["O", "8f", 0.2152, 0.3109, 0.3206], ["O", "8f", 0.2293, 0.1437, 0.4048]], "relaxed_in": "r²SCAN+U (U = 1 eV on V)", "before_relaxation": {"source": "a guess, made by putting other elements into another crystal's structure, and relaxing or resizing it with learned potentials", "space_group": "Ia-3d", "cell": {"a": 12.357}, "sites": [["Y", "24c", 0.125, 0, 0.25], ["Ga", "24d", 0.375, 0, 0.25], ["V", "16a", 0, 0, 0], ["O", "96h", 0.0267, 0.0559, 0.6518]]}}, "values": {"formation_energy_eV_per_atom": -2.998, "energy_above_hull_meV_per_atom": 0, "band_gap_eV": 1.7, "gap_is_direct": true, "least_direct_gap_eV": 1.7, "density_g_per_cm3": 5.44, "volume_Å3_per_atom": 11.74, "magnetic_order": "antiferromagnetic", "kind_of_order_is_decided_in_this_method": false, "net_moment_μB_per_formula_unit": 0.0, "dimensions_of_bonding": 3, "is_polar": false, "nearest_neighbours_Å": {"Ga–O": 1.84, "V–O": 2.01, "Y–O": 2.33}, "neighbours": {"Y1, Y2, Y3 and Y4": "8 O at 2.33 to 2.45 Å", "Ga1, Ga2 and Ga3": "4 O at 1.84 to 1.85 Å [GaO₄ tetrahedron, angles 99 to 116°]", "V1, V2, V3 and V4": "6 O at 2.01 to 2.06 Å [VO₆ octahedron, angles 83 to 97°]", "O1, O2, O3, O4, O5, O6, O7, O8, O9, O10, O11 and O12": "1 Ga at 1.84 to 1.85 Å, 1 V at 2.01 to 2.06 Å (Ga–O–V 124 to 127°) and 2 Y at 2.33 to 2.45 Å"}, "shortest_distances_of_other_pairs_Å": {"Y–Ga": 3.08, "Ga–V": 3.43, "Y–V": 3.44, "Y–Y": 3.77, "Ga–Ga": 3.77}, "lowest_mixture_of_other_formulas": [{"formula": "Y3Ga5O12", "space_group": "Ia-3d", "share_of_atoms": 0.6, "formation_energy_eV_per_atom": -2.909, "structure_is_from": "the Materials Project"}, {"formula": "YVO3", "space_group": "Pnma", "share_of_atoms": 0.3, "formation_energy_eV_per_atom": -3.285}, {"formula": "V2O3", "space_group": "C2/c", "share_of_atoms": 0.1, "formation_energy_eV_per_atom": -2.517, "structure_is_from": "the Materials Project"}], "energy_above_that_mixture_meV_per_atom": -15}, "notes_on_the_results": {"notes": ["The lowest orders that were compared lie within 1 meV per magnetic atom of each other, so in this method the crystal would order only below about 10 K, if at all, unless other pairs of spins couple more strongly.", "The crystal's structure is within 0.1 Å of space group Ia-3d.", "The crystal's relaxation began in space group Ia-3d with 80 atoms in the primitive cell, and didn't keep that symmetry.", "Through its 8 O, each Y shares edges with 4 Y, 2 Ga and 4 V, and corners with 4 Ga. Through its 4 O, each Ga shares edges with 2 Y, and corners with 4 Y and 4 V. Through its 6 O, each V shares edges with 6 Y, and corners with 6 Ga.", "The formation energy is relative to hcp Y (ferromagnetic in r²SCAN, unlike the real metal; the moments lower that metal by about 40 meV per Y atom), α-Ga, V's fitted energy and O₂'s fitted energy.", "The relaxed crystal is itself among the listed phases, one built by analogy with a form of Y₃Ga₃Cr₂O₁₂.", "The magnetic order is undecided, since the lowest states are too close to rank with confidence.", "Occupations of the d shells' natural orbitals, out of 1 for each spin, with U = 1 eV on V: V2, majority 0.99 × 2, 0.26, 0.22, 0.12 and minority 0.22, 0.20, 0.09, 0.07 × 2; V3, majority 0.99 × 2, 0.26, 0.22, 0.12 and minority 0.22, 0.20, 0.09, 0.07 × 2; V4, majority 0.99 × 2, 0.26, 0.22, 0.12 and minority 0.22, 0.20, 0.09, 0.07 × 2; V1, majority 0.99 × 2, 0.26, 0.22, 0.12 and minority 0.22, 0.20, 0.09, 0.07 × 2.", "The electrons with a U may settle in several states, and this is the lowest that a search found in this cell. The orbitals with a U have less symmetry than the starting structure, and the atoms were free to follow.", "The band gap is direct, at the zone-boundary point k = (1, 0, −0.5). Here k is in the reciprocal axes of the conventional cell."]}, "run_times": {"relaxation_and_ground_state": ["The learned potential PET-OMat, first guess at the structure, which DFT may not use (80 atoms): 11 s on 4 vCPUs (AMD EPYC).", "r²SCAN+U single point (80 atoms, 3×3×3 k-mesh, spin-polarised): 68 s on 16 vCPUs (Intel Xeon).", "r²SCAN+U search for the lowest filling of the orbitals (80 atoms, 2×2×2 k-mesh, spin-polarised, light settings): 83 min on 32 vCPUs (Intel Xeon).", "r²SCAN+U search for the lowest filling of the orbitals, 2 runs (80 atoms, 4 k-points, spin-polarised, light settings): 78 s to 13 min each on 16 vCPUs (Intel Xeon).", "r²SCAN+U single point, 59 runs: from 21 s (80 atoms, 8 k-points, light settings) to 3.5 min (160 atoms, 4 k-points, spin-polarised, light settings) on 16 vCPUs, summing to 79 min.", "r²SCAN+U relaxation, 7 runs (80 atoms, spin-polarised): from 2.4 min (3×3×3 k-mesh, 6 steps) to 8.8 min (45 k-points, 2 steps) on 16 vCPUs (Intel Xeon), summing to 30 min.", "r²SCAN+U single point with band energies, 2 runs (80 atoms, 45 k-points, spin-polarised): 4.0 min (bands at 77 k-points) and 5.1 min (bands at 46 k-points) on 16 vCPUs (Intel Xeon).", "Together these used 80 vCPU-hours."]}}